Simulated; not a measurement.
{"formula": "Ca2MgAsN", "space_group": "P4/mmm", "property": "orbital make-up of the electronic states", "method": {"name": "r²SCAN, with Löwdin's projections of the states", "program": "our DFT code", "known_error": "In our tests on 61 crystals, our DFT code and VASP agreed within 0.05 eV on a centre and 1 point on a share nine times in ten, but another choice of orbitals often changes a share by 10 to 60% of itself, and typically moves a centre by 0.1 eV, or by 0.3 for an early metal's d and 0.7 for a metal's p."}, "notes": ["Our DFT code projects the states on free atoms' orbitals, made orthogonal by Löwdin's method, and our own script averages over energy, so counts and shares are approximate.", "A shell's centre is the mean energy of the middle 80% of its filled states, over all its element's atoms, and its marks are the means around their 10% and 90% points. Its count includes its share of the bonds, so a formally empty shell has one too.", "What a shell has below the lowest energy that is counted, as in the 2s bands of N, O and F, is left out, so its count can be short.", "Energies are from the Fermi level, and states are counted down to −12 eV, or −17 for As 4s. A shell may have gaps between its marks, so its centre is a mean and needn't be a level. Weight in a distant band can pull a mark far out, and the centre too.", "Densities of states are of both spins, and are converged to about 5%, except beside narrow peaks and in dips. Those at the Fermi level are averaged over about 0.1 eV, so beside a steep edge they take in its tail.", "The rest of the states lies in shells that aren't named, such as most elements' outer s, or in no orbital, as between the atoms. Most metals' empty p shells aren't projected on, so their neighbours' counts and shares take in part of that weight.", "The empty d shell of Ca is projected on for the shares, and not for the counts.", "The d shell of Ca is wide enough to take in part of the neighbours' states, so its weight at the Fermi level can be too high."], "caution": "The crystal's structure or ground state is in some doubt; see the notes after the results.", "values": {"filled_shells": {"As 4s": {"electrons_per_atom": 1.8, "centre_eV": -10.09, "lower_mark_eV": -10.3, "upper_mark_eV": -9.3}, "As 4p": {"electrons_per_atom": 4.9, "centre_eV": -1.97, "lower_mark_eV": -3.5, "upper_mark_eV": -1.0}, "N 2p": {"electrons_per_atom": 5.0, "centre_eV": -2.45, "lower_mark_eV": -4.0, "upper_mark_eV": -1.3}}, "states_at_the_fermi_level_per_eV_per_atom": 0.005, "mean_states_per_eV_per_atom_in_ranges_from_the_fermi_level": {"−1.5 to 0 eV": 0.33, "−0.3 to 0 eV": 0.014, "0 to 0.3 eV": 0.004, "0 to 1.5 eV": 0.045}, "shares_at_the_fermi_level_percent": {"As 4p": 71, "Ca 3d": 13, "N 2p": 5, "As 4s": 2, "the rest": 9}, "states_at_the_fermi_level_per_eV_per_atom_of_its_element": {"Ca 3d": 0.002, "As 4s": 0.0, "As 4p": 0.018, "N 2p": 0.001}}, "structure": {"cell": {"a": 4.79, "c": 4.173}, "sites": [["Ca", "2e", 0, 0.5, 0.5], ["Mg", "1a", 0, 0, 0], ["As", "1c", 0.5, 0.5, 0], ["N", "1b", 0, 0, 0.5]], "relaxed_in": "r²SCAN", "starting_structure": "a calculated one from the Alexandria database"}, "ground_state": {"method": "r²SCAN", "program": "our DFT code", "energy_above_hull_meV_per_atom": 40, "magnetic_order": "none"}, "notes_on_the_results": {"notes": ["Within 1.5 eV of the Fermi level the density of states, per eV and atom and averaged over about 0.1 eV, is highest (1.02) at −1.40 eV. It stays above half of that from −2.38 to −1.18 eV, which reaches beyond those 1.5 eV. Within 1.5 eV of the Fermi level it is lowest (0.002) at +0.05 eV.", "The remaining notes are on the crystal's structure and ground state.", "The ground state's bands, in r²SCAN, touch or overlap only slightly, and that functional can close a real gap."]}, "run_times": {"this_property": ["Our DFT code, r²SCAN single point with density of states, 2 runs (5 atoms, 252 k-points, 3,136-point k-mesh for the density of states): 17 to 18 s each on 4 vCPUs (AMD EPYC).", "Of these, the runs added for the analysis of the shells (methods run: r²SCAN) used 68 vCPU-seconds.", "Of these, the runs added for the analysis of the Fermi level (methods run: r²SCAN) used 72 vCPU-seconds.", "A calculation may also rest on runs that weren't added for it."]}}